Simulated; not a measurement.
{"formula": "SrCr2P2", "space_group": "I4/mmm", "property": "orbital make-up of the electronic states", "method": {"name": "r²SCAN, with Löwdin's projections of the states", "program": "our DFT code", "known_error": "In our tests on 61 crystals, our DFT code and VASP agreed within 0.05 eV on a centre and 1 point on a share nine times in ten, but another choice of orbitals often changes a share by 10 to 60% of itself, and typically moves a centre by 0.1 eV, or by 0.3 for an early metal's d and 0.7 for a metal's p."}, "notes": ["Our DFT code projects the states on free atoms' orbitals, made orthogonal by Löwdin's method, and our own script averages over energy, so counts and shares are approximate.", "A shell's centre is the mean energy of the middle 80% of its filled states, over all its element's atoms, and its marks are the means around their 10% and 90% points. Its count includes its share of the bonds, so a formally empty shell has one too.", "Energies are from the Fermi level, and states are counted down to −17 eV. A shell may have gaps between its marks, so its centre is a mean and needn't be a level. Weight in a distant band can pull a mark far out, and the centre too.", "Densities of states are of both spins, and are converged to about 5%, except beside narrow peaks and in dips. Those at the Fermi level are averaged over about 0.1 eV, so beside a steep edge they take in its tail.", "The rest of the states lies in shells that aren't named, such as most elements' outer s, or in no orbital, as between the atoms. Most metals' empty p shells aren't projected on, so their neighbours' counts and shares take in part of that weight.", "The empty d shell of Sr is projected on for the shares, and not for the counts.", "The d shell of Sr is wide enough to take in part of the neighbours' states, so its weight at the Fermi level can be too high.", "The remaining notes are on the crystal's structure and ground state.", "r²SCAN can give a metal moments that are too large, or that the real one lacks, and can choose the wrong order.", "r²SCAN's large moments on Cr made several metals' volumes over 5% too large in our tests."], "values": {"filled_shells": {"Cr 3d": {"electrons_per_atom": 5.1, "centre_eV": -2.15, "lower_mark_eV": -4.7, "upper_mark_eV": -0.5}, "P 3p": {"electrons_per_atom": 4.2, "centre_eV": -3.53, "lower_mark_eV": -5.0, "upper_mark_eV": -1.3}}, "states_at_the_fermi_level_per_eV_per_atom": 0.45, "mean_states_per_eV_per_atom_in_ranges_from_the_fermi_level": {"−1.5 to 0 eV": 0.7, "−0.3 to 0 eV": 0.52, "0 to 0.3 eV": 0.42, "0 to 1.5 eV": 0.53}, "shares_at_the_fermi_level_percent": {"Cr 3d": 67, "P 3p": 22, "Sr 4d": 5, "the rest": 6}, "states_at_the_fermi_level_per_eV_per_atom_of_its_element": {"Sr 4d": 0.12, "Cr 3d": 0.76, "P 3p": 0.24}}, "structure": {"cell": {"a": 3.957, "c": 12.054}, "sites": [["Sr", "2a", 0, 0, 0], ["Cr", "4d", 0, 0.5, 0.25], ["P", "4e", 0, 0, 0.3611]], "relaxed_in": "r²SCAN", "starting_structure": "a calculated one, made by putting other elements into a structure from the Materials Project or the Crystallography Open Database and relaxing it with the learned potential PET-OMat"}, "ground_state": {"method": "r²SCAN", "program": "our DFT code", "energy_above_hull_meV_per_atom": 0, "magnetic_order": "antiferromagnetic"}, "notes_on_the_results": {"notes": ["Within 1.5 eV of the Fermi level the density of states, per eV and atom and averaged over about 0.1 eV, is highest (1.33) at +1.40 eV. Within 1.5 eV of the Fermi level it is lowest (0.065) at +1.00 eV."]}, "run_times": {"this_property": ["Our DFT code, r²SCAN single point with density of states, 2 runs (10 atoms, 243 k-points, 1,734-point k-mesh for the density of states, spin-polarised): 20 to 27 s each on 16 vCPUs (AMD EPYC).", "Of these, the runs added for the analysis of the shells (methods run: r²SCAN) used 5.3 vCPU-minutes.", "Of these, the runs added for the analysis of the Fermi level (methods run: r²SCAN) used 7.2 vCPU-minutes.", "A calculation may also rest on runs that weren't added for it."]}}